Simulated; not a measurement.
{"subject": "A step of wet etching: the Si–O bond of Si(NHSiH₃)₂(OH)–OSiH₃, attacked in water by HF, with 3 further water molecules", "context": "The cluster is a free molecule that stands for one site of silicon oxynitride, with no lattice to hold it. The etchant is met in dilute HF. Clusters and etchants are crossed systematically, so this needn't be a workable etch, and one step's rate isn't a film's etch rate.", "cluster_smiles": "O[Si:1](N[SiH3])(N[SiH3])[O:2][SiH3]", "etchant_smiles": "[FH:3]", "numbered_atoms": "1 is the centre, 2 leaves it, and 3 or an atom like it attacks. Protons on N, O, S and halogens are free to move, so the names are of the starting forms.", "total_charge": 0, "method": {"search": "A learned potential (OrbMol-v2), with a correction for the solvent that we fitted to DFT, searched at random for the complexes, intermediates and saddles, with protons passing directly or by way of the other molecules. It kept only paths on which the named etchant breaks the named bond, though a water may bind the centre too, and which leave the cluster's other bonds whole. So an attack by another of the molecules, on another bond or on a capping group may be faster. Most of that search ran on a quicker network that we taught to copy the potential, which then refined the lowest. All structures are closed shells, so no path by way of radicals, or of the solid's own electrons and holes, was searched.", "structures_and_vibrations": "B3LYP-D4 in PySCF, in a C-PCM continuum of water with SMD's radii (but at least 2 Å for metals), then converged the lowest candidates, followed each saddle downhill to both its ends by relaxations in short steps, and gave the vibrations, by differences of its forces. Its basis is def2-SVP on H to F, and def2-TZVP on heavier atoms without the main groups' f functions, with diffuse functions on N, chalcogens and halogens. Every structure, vibration and energy here is from DFT or beyond. ", "energies": "Final energies are single points by PySCF, in the def2-TZVPD basis with density fitting, in SMD's continuum of water at 25 °C, with SMD18's radii for Br and I and at least 2 Å for each metal. Elements past Kr have def2's scalar-relativistic core potentials, and there is no other relativity, no spin–orbit coupling and no counterpoise correction. The second continuum is C-PCM, with 1.2 times the van der Waals radii (1.32 Å for H, and at least 2.4 Å for metals) and no surface tensions. The values in a vacuum are on the same structures. There most ions with two or more negative charges don't bind their last electrons, which only the basis holds in. CCSD(T) is a composite estimate of its basis limit in a vacuum, with ωB97M-V's solvation energy added: Hartree–Fock in quadruple zeta, MP2's correlation extrapolated from triple and quadruple zeta (both by PySCF), and Psi4's DLPNO-CCSD(T) less its local MP2 in triple zeta, with its normal cut-offs, but for a tight one on pairs and looser ones on triples. The bases are jun-cc-pV(n+d)Z for H, B to F and Al to Cl, cc-pwCVnZ for the d block, and aug-cc-pwCVnZ less its highest diffuse shell for the heavier p block, with core potentials from Cu on. The d block's outer cores and the heavier p block's d shells are correlated, and other cores are frozen. On 14 small reactions of ours, the local approximation was 0.014 eV (0.6% of their mean size) from canonical CCSD(T) on average, and at most 0.04 eV (3%), and bound every complex a little too weakly. ωB97M-V was repeated in def2-QZVPPD, as a check of the basis. Psi4 repeated ωB97M-V as a second code, with PCMSolver's IEF-PCM on the same spheres, in the median of five tilings. It began from PySCF's orbitals in a small basis, and took from PySCF SMD's surface tensions and any core potentials' integrals.", "charges_and_bond_orders": "Charges, Wiberg's bond orders (both in intrinsic atomic orbitals) and frontier levels are ωB97M-V's in SMD. Atoms are numbered by their lines in that point's own structure, and angles are in degrees.", "free_energies": "A free energy adds to each method's energy the zero-point and thermal terms of a rigid rotor and harmonic oscillator, with Grimme's free-rotor entropy for soft modes, at 1 mol/L. Each state is the lowest arrangement that was found for it, with no symmetry number or entropy of conformers, so values are for one bond. Changes of conformer and of hydrogen bonds, the moves of protons away from an intermediate's centre or within the reactants' and products' complexes, and a metal's uptake of water are all taken to be fast.", "barriers_and_rates": "The barrier is the largest rise in free energy along the path, from the separate reactants, their complex, or any intermediate that is reached before that rise's top. B3LYP-D4, with estimated thermal terms, judges which minima off the path are so reached. But where such a minimum seemed deep enough to raise the barrier, and its way in lay within about 30 kJ/mol of that top, ωB97M-V at 25 °C settles it for all methods. Every method's barrier is along the path that is lowest by ωB97M-V, which needn't be its own lowest. Rates are Eyring's, with no tunnelling or recrossing. The continuum is that of pure water at 25 °C at every temperature, which is a rough stand-in for a hot or concentrated bath, and its own entropy is counted in the energy. Bringing molecules together costs a gas's entropy here, so a barrier from the separate reactants probably grows too fast with temperature, by roughly 15 kJ/mol in 100 K, and these rates give no reliable activation energy."}, "known_errors": "These calculations missed their check against measurements, in every method. On 31 measured rates of molecules in water, ωB97M-V's barriers are 13 kJ/mol (17%) off on average, which is over a hundredfold in rate. It orders 49 of 53 clearly different pairs of molecules' rates rightly, but its differences are about as far off as the measured ones are large. Against 19 etch rates of Si, Ge and their compounds, each taken as one site's barrier, it's 27 kJ/mol (30%) off, and orders only 16 of 21 clear pairs rightly, so it doesn't predict selectivities. Its 22 activation energies are 30 kJ/mol (51%) too low on average. No molecule tested an oxidation, fluoride's attack on Si, or any bond of Si or Ge but Si–O, and nothing tested HfO₂, ZrO₂, a low-k film or any III–V compound but AlN. For Si–O bonds, ωB97M-V's barriers are 13 kJ/mol (19%) too high on average for four methylsiloxanes with H₃O⁺ and OH⁻, but 30 (30%) too low against six etch rates of silica. In our own tests, three new searches in place of the one, with an earlier and less thorough way of following them up, moved 102 barriers by 4 kJ/mol (6%) on average, 13 of them by over 10, and by at most 26. Converging and vibrating the structures again in a triple-zeta basis on every atom moved 21 smaller cases' barriers by 1.2 kJ/mol (1.4%) on average, and by at most 4. The forces leave out the grid's response. Adding it, on a finer grid, moved 34 structures' free energies by 0.3 kJ/mol on average (0.4% of a typical barrier), and by at most 3.", "separate_reactants": {"about": "The zero of every level is the cluster alone at 1 mol/L, and the etchant together with its waters at 1 mol/L, each in the continuum.", "cluster": {"centre": "Si2", "centre's_charge": 1.85, "centre's_neighbours": [{"atoms": "Si2–O7", "group": "O(Si), which leaves", "length_ang": 1.642, "bond_order": 0.69, "charge": -1.02, "hydrogen_bonds_accepted": 0}, {"atoms": "Si2–O1", "group": "OH", "length_ang": 1.646, "bond_order": 0.75, "charge": -0.9, "hydrogen_bonds_accepted": 0, "angle_from_the_leaving_atom": 109}, {"atoms": "Si2–N3", "group": "NH(Si)", "length_ang": 1.704, "bond_order": 0.78, "charge": -1.2, "hydrogen_bonds_accepted": 0, "angle_from_the_leaving_atom": 114}, {"atoms": "Si2–N5", "group": "NH(Si)", "length_ang": 1.708, "bond_order": 0.77, "charge": -1.2, "hydrogen_bonds_accepted": 0, "angle_from_the_leaving_atom": 104}], "highest_filled_eV": -9.837, "lowest_empty_eV": 0.784}, "etchant_with_its_waters": {"molecules": "HF + 3 H₂O", "highest_filled_eV": -11.694}}, "mechanism": "associative: the centre takes a new group, and the bond breaks afterwards", "lowest_path_found": [{"point": "the reactants' complex", "molecules": "Si₄H₁₃N₂O₂⁺ + F⁻ + 3 H₂O", "free_energy_at_25_C_kJ_per_mol": {"ωB97M-V": 37.4, "PBE0-D3(BJ)": 29.2, "r²SCAN-D4": 29.2, "LC-ωPBE-D3(BJ)": 32.5, "ωB97M-V in C-PCM": 42.2}, "energy_without_thermal_terms_by_ωB97M-V_kJ_per_mol": -26.7, "centre": "Si2", "centre's_charge": 1.87, "centre's_neighbours": [{"atoms": "Si2–O7", "group": "O(Si), which leaves", "length_ang": 1.616, "bond_order": 0.74, "charge": -1.01, "hydrogen_bonds_accepted": 0}, {"atoms": "Si2–O1", "group": "OH", "length_ang": 1.603, "bond_order": 0.87, "charge": -0.93, "hydrogen_bonds_accepted": 0, "angle_from_the_leaving_atom": 116}, {"atoms": "Si2–N3", "group": "NH(Si)", "length_ang": 1.694, "bond_order": 0.8, "charge": -1.2, "hydrogen_bonds_accepted": 0, "angle_from_the_leaving_atom": 107}, {"atoms": "Si2–N5", "group": "NH₂(Si)", "length_ang": 1.825, "bond_order": 0.56, "charge": -0.99, "hydrogen_bonds_accepted": 0, "angle_from_the_leaving_atom": 104}]}, {"point": "saddle 1", "what": "Between the two ends of its descents, Si2–F9 forms, H25 moves from F9 to O11 and H29 moves from O11 to O12.", "unstable_mode_per_cm": "162i", "that_mode_mostly_changes": ["Si2–F9", "F9–H25"], "free_energy_at_25_C_kJ_per_mol": {"ωB97M-V": 52.7, "PBE0-D3(BJ)": 55.4, "r²SCAN-D4": 46.2, "LC-ωPBE-D3(BJ)": 55.0, "ωB97M-V in C-PCM": 61.4}, "energy_without_thermal_terms_by_ωB97M-V_kJ_per_mol": -12.1, "centre": "Si2", "centre's_charge": 1.81, "centre's_neighbours": [{"atoms": "Si2–O7", "group": "O(Si), which leaves", "length_ang": 1.687, "bond_order": 0.6, "charge": -1.02, "hydrogen_bonds_accepted": 0}, {"atoms": "Si2–O1", "group": "OH", "length_ang": 1.68, "bond_order": 0.68, "charge": -0.87, "hydrogen_bonds_accepted": 1, "angle_from_the_leaving_atom": 97}, {"atoms": "Si2–N3", "group": "NH(Si)", "length_ang": 1.719, "bond_order": 0.76, "charge": -1.19, "hydrogen_bonds_accepted": 0, "angle_from_the_leaving_atom": 97}, {"atoms": "Si2–N5", "group": "NH(Si)", "length_ang": 1.717, "bond_order": 0.78, "charge": -1.19, "hydrogen_bonds_accepted": 0, "angle_from_the_leaving_atom": 98}, {"atoms": "Si2–F9", "group": "F", "length_ang": 2.193, "bond_order": 0.21, "charge": -0.61, "hydrogen_bonds_accepted": 1, "angle_from_the_leaving_atom": 179}], "other_changing_bonds": [{"atoms": "F9–H25", "length_ang": 1.251, "bond_order": 0.31}, {"atoms": "O11–H25", "length_ang": 1.115, "bond_order": 0.52}, {"atoms": "O11–H29", "length_ang": 1.038, "bond_order": 0.63}, {"atoms": "O12–H29", "length_ang": 1.504, "bond_order": 0.21}]}, {"point": "intermediate 1", "what": "an adduct", "molecules": "Si₄H₁₂N₂O₂F⁻ + H₃O⁺ + 2 H₂O", "free_energy_at_25_C_kJ_per_mol": {"ωB97M-V": 44.1, "PBE0-D3(BJ)": 43.2, "r²SCAN-D4": 34.5, "LC-ωPBE-D3(BJ)": 46.1, "ωB97M-V in C-PCM": 53.8}, "energy_without_thermal_terms_by_ωB97M-V_kJ_per_mol": -37.1, "centre": "Si2", "centre's_charge": 1.82, "centre's_neighbours": [{"atoms": "Si2–O7", "group": "O(Si), which leaves", "length_ang": 1.744, "bond_order": 0.52, "charge": -1.02, "hydrogen_bonds_accepted": 0}, {"atoms": "Si2–O1", "group": "OH", "length_ang": 1.703, "bond_order": 0.66, "charge": -0.87, "hydrogen_bonds_accepted": 1, "angle_from_the_leaving_atom": 91}, {"atoms": "Si2–N3", "group": "NH(Si)", "length_ang": 1.785, "bond_order": 0.65, "charge": -1.14, "hydrogen_bonds_accepted": 1, "angle_from_the_leaving_atom": 90}, {"atoms": "Si2–N5", "group": "NH(Si)", "length_ang": 1.73, "bond_order": 0.77, "charge": -1.18, "hydrogen_bonds_accepted": 0, "angle_from_the_leaving_atom": 92}, {"atoms": "Si2–F9", "group": "F", "length_ang": 1.791, "bond_order": 0.43, "charge": -0.63, "hydrogen_bonds_accepted": 1, "angle_from_the_leaving_atom": 178}]}, {"point": "saddle 2", "what": "Between the two ends of its descents, H29 moves from O11 to O7.", "unstable_mode_per_cm": "530i", "that_mode_mostly_changes": ["O11–H29", "O7–H29"], "free_energy_at_25_C_kJ_per_mol": {"ωB97M-V": 40.0, "PBE0-D3(BJ)": 42.5, "r²SCAN-D4": 33.5, "LC-ωPBE-D3(BJ)": 41.0, "ωB97M-V in C-PCM": 48.7}, "energy_without_thermal_terms_by_ωB97M-V_kJ_per_mol": -25.2, "note": "By ωB97M-V, with the thermal terms, it lies under a neighbouring minimum, and so is no barrier from that side.", "centre": "Si2", "centre's_charge": 1.82, "centre's_neighbours": [{"atoms": "Si2–O7", "group": "OH(Si), which leaves", "length_ang": 1.905, "bond_order": 0.39, "charge": -0.9, "hydrogen_bonds_accepted": 0}, {"atoms": "Si2–O1", "group": "OH", "length_ang": 1.676, "bond_order": 0.7, "charge": -0.9, "hydrogen_bonds_accepted": 0, "angle_from_the_leaving_atom": 85}, {"atoms": "Si2–N3", "group": "NH(Si)", "length_ang": 1.754, "bond_order": 0.7, "charge": -1.17, "hydrogen_bonds_accepted": 1, "angle_from_the_leaving_atom": 88}, {"atoms": "Si2–N5", "group": "NH(Si)", "length_ang": 1.728, "bond_order": 0.76, "charge": -1.18, "hydrogen_bonds_accepted": 0, "angle_from_the_leaving_atom": 90}, {"atoms": "Si2–F9", "group": "F", "length_ang": 1.722, "bond_order": 0.48, "charge": -0.64, "hydrogen_bonds_accepted": 0, "angle_from_the_leaving_atom": 179}], "other_changing_bonds": [{"atoms": "O7–H29", "length_ang": 1.182, "bond_order": 0.44}, {"atoms": "O11–H29", "length_ang": 1.24, "bond_order": 0.39}]}, {"point": "intermediate 2", "what": "an adduct", "molecules": "Si₄H₁₃N₂O₂F + 3 H₂O", "free_energy_at_25_C_kJ_per_mol": {"ωB97M-V": 39.1, "PBE0-D3(BJ)": 44.6, "r²SCAN-D4": 38.0, "LC-ωPBE-D3(BJ)": 42.7, "ωB97M-V in C-PCM": 44.1}, "energy_without_thermal_terms_by_ωB97M-V_kJ_per_mol": -32.1, "centre": "Si2", "centre's_charge": 1.83, "centre's_neighbours": [{"atoms": "Si2–O7", "group": "OH(Si), which leaves", "length_ang": 1.977, "bond_order": 0.33, "charge": -0.85, "hydrogen_bonds_accepted": 0}, {"atoms": "Si2–O1", "group": "OH", "length_ang": 1.671, "bond_order": 0.7, "charge": -0.89, "hydrogen_bonds_accepted": 0, "angle_from_the_leaving_atom": 83}, {"atoms": "Si2–N3", "group": "NH(Si)", "length_ang": 1.722, "bond_order": 0.77, "charge": -1.18, "hydrogen_bonds_accepted": 0, "angle_from_the_leaving_atom": 89}, {"atoms": "Si2–N5", "group": "NH(Si)", "length_ang": 1.745, "bond_order": 0.72, "charge": -1.18, "hydrogen_bonds_accepted": 1, "angle_from_the_leaving_atom": 88}, {"atoms": "Si2–F9", "group": "F", "length_ang": 1.702, "bond_order": 0.5, "charge": -0.63, "hydrogen_bonds_accepted": 0, "angle_from_the_leaving_atom": 177}]}, {"point": "saddle 3", "what": "Between the two ends of its descents, Si2–O7 breaks.", "unstable_mode_per_cm": "141i", "that_mode_mostly_changes": ["Si2–O7"], "free_energy_at_25_C_kJ_per_mol": {"ωB97M-V": 41.0, "PBE0-D3(BJ)": 48.9, "r²SCAN-D4": 43.1, "LC-ωPBE-D3(BJ)": 48.2, "ωB97M-V in C-PCM": 44.0}, "energy_without_thermal_terms_by_ωB97M-V_kJ_per_mol": -24.4, "centre": "Si2", "centre's_charge": 1.86, "centre's_neighbours": [{"atoms": "Si2–O7", "group": "OH(Si), which leaves", "length_ang": 2.368, "bond_order": 0.16, "charge": -0.87, "hydrogen_bonds_accepted": 0}, {"atoms": "Si2–O1", "group": "OH", "length_ang": 1.651, "bond_order": 0.73, "charge": -0.89, "hydrogen_bonds_accepted": 0, "angle_from_the_leaving_atom": 79}, {"atoms": "Si2–N3", "group": "NH(Si)", "length_ang": 1.706, "bond_order": 0.79, "charge": -1.19, "hydrogen_bonds_accepted": 0, "angle_from_the_leaving_atom": 83}, {"atoms": "Si2–N5", "group": "NH(Si)", "length_ang": 1.728, "bond_order": 0.75, "charge": -1.18, "hydrogen_bonds_accepted": 1, "angle_from_the_leaving_atom": 81}, {"atoms": "Si2–F9", "group": "F", "length_ang": 1.657, "bond_order": 0.56, "charge": -0.61, "hydrogen_bonds_accepted": 0, "angle_from_the_leaving_atom": 179}]}, {"point": "the products' complex", "molecules": "Si₃H₉N₂OF + SiH₄O + 3 H₂O", "free_energy_at_25_C_kJ_per_mol": {"ωB97M-V": 15.1, "PBE0-D3(BJ)": 15.3, "r²SCAN-D4": 12.7, "LC-ωPBE-D3(BJ)": 20.7, "ωB97M-V in C-PCM": 15.1}, "energy_without_thermal_terms_by_ωB97M-V_kJ_per_mol": -41.8, "centre": "Si2", "centre's_charge": 1.89, "centre's_neighbours": [{"atoms": "Si2–O7", "group": "OH(Si), which leaves", "length_ang": 3.546, "bond_order": 0, "charge": -0.91, "hydrogen_bonds_accepted": 1}, {"atoms": "Si2–O1", "group": "OH", "length_ang": 1.639, "bond_order": 0.76, "charge": -0.9, "hydrogen_bonds_accepted": 1}, {"atoms": "Si2–N3", "group": "NH(Si)", "length_ang": 1.698, "bond_order": 0.79, "charge": -1.21, "hydrogen_bonds_accepted": 0}, {"atoms": "Si2–N5", "group": "NH(Si)", "length_ang": 1.698, "bond_order": 0.81, "charge": -1.2, "hydrogen_bonds_accepted": 0}, {"atoms": "Si2–F9", "group": "F", "length_ang": 1.623, "bond_order": 0.61, "charge": -0.59, "hydrogen_bonds_accepted": 0}], "imaginary_modes_counted_as_real_per_cm": ["14i"]}], "barrier": {"at_25_C_kJ_per_mol": {"ωB97M-V": 52.7, "PBE0-D3(BJ)": 55.4, "r²SCAN-D4": 50.3, "LC-ωPBE-D3(BJ)": 55.0, "ωB97M-V in C-PCM": 61.4}, "range_over_the_methods_kJ_per_mol": 11.1, "that_range_as_percent_of_ωB97M-V's_barrier": 21, "by_ωB97M-V_it_runs": "from the separate reactants to saddle 1", "its_parts_by_ωB97M-V_kJ_per_mol": {"energy_in_a_vacuum": 3.8, "the_continuum": -15.9, "zero_point_energy": 7.6, "thermal_enthalpy": -3.2, "minus_T_times_entropy": 60.4}, "the_same_rise_by_the_structures'_B3LYP-D4_kJ_per_mol": 61.1, "the_same_rise_in_repeats_kJ_per_mol": {"ωB97M-V/def2-QZVPPD": 56.2, "ωB97M-V by Psi4": 53.4}}, "rates": [{"celsius": 25, "barrier_by_ωB97M-V_kJ_per_mol": 52.7, "log10_of_the_rate_per_second_with_1_mol_per_L_of_etchant": {"ωB97M-V": 3.6, "PBE0-D3(BJ)": 3.1, "r²SCAN-D4": 4.0, "LC-ωPBE-D3(BJ)": 3.2, "ωB97M-V in C-PCM": 2.0}, "log10_of_the_dilute_rate_constant_from_the_separate_reactants_by_ωB97M-V_L_per_mol_s": 3.6}, {"celsius": 80, "barrier_by_ωB97M-V_kJ_per_mol": 64.0, "log10_of_the_rate_per_second_with_1_mol_per_L_of_etchant": {"ωB97M-V": 3.4, "PBE0-D3(BJ)": 3.0, "r²SCAN-D4": 4.4, "LC-ωPBE-D3(BJ)": 3.1, "ωB97M-V in C-PCM": 2.1}}], "another_path": {"mechanism": "associative: the centre takes a new group, and the bond breaks afterwards", "points": ["the reactants' complex", {"point": "saddle 4", "what": "Between the two ends of its descents, Si2–F9 forms.", "unstable_mode_per_cm": "102i", "that_mode_mostly_changes": ["Si2–F9"], "free_energy_at_25_C_kJ_per_mol": {"ωB97M-V": 54.3, "PBE0-D3(BJ)": 57.0, "r²SCAN-D4": 50.4, "LC-ωPBE-D3(BJ)": 55.6, "ωB97M-V in C-PCM": 57.9}, "energy_without_thermal_terms_by_ωB97M-V_kJ_per_mol": -14.7, "centre": "Si2", "centre's_charge": 1.84, "centre's_neighbours": [{"atoms": "Si2–O7", "group": "O(Si), which leaves", "length_ang": 1.649, "bond_order": 0.67, "charge": -1.02, "hydrogen_bonds_accepted": 0}, {"atoms": "Si2–O1", "group": "OH", "length_ang": 1.622, "bond_order": 0.81, "charge": -0.9, "hydrogen_bonds_accepted": 0, "angle_from_the_leaving_atom": 103}, {"atoms": "Si2–N3", "group": "NH(Si)", "length_ang": 1.692, "bond_order": 0.83, "charge": -1.18, "hydrogen_bonds_accepted": 0, "angle_from_the_leaving_atom": 103}, {"atoms": "Si2–N5", "group": "NH₂(Si)", "length_ang": 1.83, "bond_order": 0.55, "charge": -0.97, "hydrogen_bonds_accepted": 0, "angle_from_the_leaving_atom": 98}, {"atoms": "Si2–F9", "group": "F", "length_ang": 2.452, "bond_order": 0.14, "charge": -0.69, "hydrogen_bonds_accepted": 2, "angle_from_the_leaving_atom": 171}]}, {"point": "intermediate 3", "what": "an adduct", "molecules": "Si₄H₁₃N₂O₂F + 3 H₂O", "free_energy_at_25_C_kJ_per_mol": {"ωB97M-V": -8.5, "PBE0-D3(BJ)": 0.1, "r²SCAN-D4": -7.2, "LC-ωPBE-D3(BJ)": -3.2, "ωB97M-V in C-PCM": -6.2}, "energy_without_thermal_terms_by_ωB97M-V_kJ_per_mol": -80.5, "centre": "Si2", "centre's_charge": 1.84, "centre's_neighbours": [{"atoms": "Si2–O7", "group": "O(Si), which leaves", "length_ang": 1.667, "bond_order": 0.66, "charge": -1.01, "hydrogen_bonds_accepted": 0}, {"atoms": "Si2–O1", "group": "OH", "length_ang": 1.684, "bond_order": 0.68, "charge": -0.88, "hydrogen_bonds_accepted": 1, "angle_from_the_leaving_atom": 116}, {"atoms": "Si2–N3", "group": "NH₂(Si)", "length_ang": 1.992, "bond_order": 0.42, "charge": -0.94, "hydrogen_bonds_accepted": 0, "angle_from_the_leaving_atom": 86}, {"atoms": "Si2–N5", "group": "NH(Si)", "length_ang": 1.717, "bond_order": 0.78, "charge": -1.19, "hydrogen_bonds_accepted": 0, "angle_from_the_leaving_atom": 121}, {"atoms": "Si2–F9", "group": "F", "length_ang": 1.723, "bond_order": 0.48, "charge": -0.62, "hydrogen_bonds_accepted": 0, "angle_from_the_leaving_atom": 93}]}, {"point": "saddle 5", "what": "Between the two ends of its descents, H31 moves from N3 to O12.", "unstable_mode_per_cm": "483i", "that_mode_mostly_changes": ["N3–H31", "O12–H31"], "free_energy_at_25_C_kJ_per_mol": {"ωB97M-V": 39.7, "PBE0-D3(BJ)": 37.6, "r²SCAN-D4": 28.5, "LC-ωPBE-D3(BJ)": 40.4, "ωB97M-V in C-PCM": 47.7}, "energy_without_thermal_terms_by_ωB97M-V_kJ_per_mol": -36.0, "note": "By ωB97M-V, with the thermal terms, it lies under a neighbouring minimum, and so is no barrier from that side.", "centre": "Si2", "centre's_charge": 1.82, "centre's_neighbours": [{"atoms": "Si2–O7", "group": "O(Si), which leaves", "length_ang": 1.74, "bond_order": 0.53, "charge": -1.02, "hydrogen_bonds_accepted": 0}, {"atoms": "Si2–O1", "group": "OH", "length_ang": 1.698, "bond_order": 0.67, "charge": -0.87, "hydrogen_bonds_accepted": 1, "angle_from_the_leaving_atom": 91}, {"atoms": "Si2–N3", "group": "NH(Si)", "length_ang": 1.803, "bond_order": 0.62, "charge": -1.1, "hydrogen_bonds_accepted": 1, "angle_from_the_leaving_atom": 90}, {"atoms": "Si2–N5", "group": "NH(Si)", "length_ang": 1.727, "bond_order": 0.78, "charge": -1.18, "hydrogen_bonds_accepted": 0, "angle_from_the_leaving_atom": 92}, {"atoms": "Si2–F9", "group": "F", "length_ang": 1.783, "bond_order": 0.43, "charge": -0.63, "hydrogen_bonds_accepted": 1, "angle_from_the_leaving_atom": 178}], "other_changing_bonds": [{"atoms": "N3–H31", "length_ang": 1.42, "bond_order": 0.32}, {"atoms": "O12–H31", "length_ang": 1.133, "bond_order": 0.51}]}, "intermediate 1", "saddle 2", "intermediate 2", "saddle 3", "the products' complex"], "barrier_at_25_C_kJ_per_mol": {"ωB97M-V": 54.3, "PBE0-D3(BJ)": 57.0, "r²SCAN-D4": 50.4, "LC-ωPBE-D3(BJ)": 55.6, "ωB97M-V in C-PCM": 60.0}}, "net_reaction": {"about": "That bond's reaction with the neutral reagent, between separate molecules in the continuum with no explicit water, each at 1 mol/L but for water, which is pure. Against eight measured equilibria, ωB97M-V's net reactions are 28 kJ/mol (109%) too favourable for the four in which HF replaces a borate's OH, and 6 (47%) off on average for the rest. Against the NBS tables (Wagman et al., J. Phys. Chem. Ref. Data 11, Suppl. 2, 1982), ωB97M-V in SMD hydrates a lone HF 14 kJ/mol (43%) too weakly, and a water 4 kJ/mol (16%) too strongly, which by itself makes the side with HF too high.", "smiles": "F + O[Si](N[SiH3])(N[SiH3])O[SiH3] >> O[SiH3] + O[Si](F)(N[SiH3])N[SiH3]", "free_energy_at_25_C_kJ_per_mol": {"ωB97M-V": -30.4, "PBE0-D3(BJ)": -27.5, "r²SCAN-D4": -33.0, "LC-ωPBE-D3(BJ)": -25.5, "CCSD(T)": -28.8, "ωB97M-V in C-PCM": -27.1}, "energy_without_thermal_terms_by_ωB97M-V_kJ_per_mol": -23.3}, "other_saddles_or_held_points": {"about": "These are the structures' own B3LYP-D4 energies, with no thermal terms, above the reactants' complex. None is on the paths above.", "list": [{"between": ["the products' complex", "intermediate 1"], "is_a_saddle": true, "energy_kJ_per_mol": 51.9, "changing_bonds_ang": ["Si–O 1.96", "O–H 1.24", "O–H 1.19"]}]}, "starts_in_the_search": 10351, "series": ["Si(OH)–OSiH₃, with OSiH₃ or NHSiH₃ on the centre, in which what changes is the number of NHSiH₃ groups on the centre", "Si(NHSiH₃)₂(OH)–OSiH₃ with each etchant"], "structures_ang": {"the separate cluster": ["O -0.468 2.653 0.608", "Si -0.145 1.068 0.306", "N -0.271 0.276 1.810", "Si 0.622 -1.123 2.308", "N 1.383 0.756 -0.390", "Si 1.707 -0.051 -1.890", "O -1.207 0.523 -0.821", "Si -2.342 -0.632 -1.118", "H -0.572 3.248 -0.150", "H -0.959 0.631 2.475", "H 2.027 -0.804 2.679", "H -0.058 -1.699 3.493", "H 0.669 -2.133 1.222", "H 2.202 1.099 0.114", "H 1.002 -1.356 -1.957", "H 1.283 0.743 -3.073", "H 3.171 -0.278 -1.972", "H -2.071 -1.840 -0.302", "H -2.285 -0.975 -2.557", "H -3.688 -0.106 -0.785"], "the reactants' complex": ["O -0.564 -1.830 0.824", "Si -0.282 -0.255 0.928", "N -1.033 0.475 2.259", "Si -0.314 1.528 3.447", "N -0.913 0.510 -0.604", "Si -1.659 2.163 -0.484", "O 1.270 0.193 0.972", "Si 2.892 -0.019 0.783", "F -0.638 -3.032 -1.336", "O -2.473 -1.323 -2.056", "O 1.081 0.510 -2.525", "O 1.579 -2.148 -2.373", "H -0.576 -2.350 -0.062", "H -1.987 0.173 2.469", "H -1.412 2.044 4.296", "H 0.671 0.821 4.304", "H 0.384 2.654 2.783", "H -0.115 0.557 -1.304", "H -0.705 3.018 0.246", "H -2.944 2.017 0.222", "H -1.848 2.621 -1.875", "H 3.170 -1.417 0.379", "H 3.373 0.913 -0.263", "H 3.554 0.282 2.072", "H -1.599 -0.137 -1.080", "H -1.841 -2.066 -1.851", "H -3.317 -1.588 -1.662", "H 1.344 -0.448 -2.488", "H 1.885 1.009 -2.315", "H 2.276 -2.353 -1.731", "H 0.743 -2.522 -1.977"], "saddle 1": ["O -1.134 0.015 1.117", "Si -0.409 0.752 -0.207", "N 1.221 0.314 -0.528", "Si 1.725 -0.899 -1.646", "N -1.042 2.274 -0.690", "Si -1.979 2.568 -2.109", "O -1.123 -0.204 -1.399", "Si -2.287 -1.336 -1.592", "F 0.493 1.972 1.377", "O -0.030 -2.460 1.623", "O 2.043 0.968 2.856", "O 2.398 -1.471 2.236", "H -0.990 0.479 1.955", "H 1.959 0.779 -0.006", "H 1.129 -2.232 -1.367", "H 1.413 -0.570 -3.062", "H 3.202 -1.022 -1.523", "H -0.768 3.087 -0.144", "H -1.269 2.216 -3.367", "H -2.283 4.022 -2.144", "H -3.266 1.825 -2.116", "H -1.865 -2.634 -1.007", "H -2.518 -1.517 -3.046", "H -3.561 -0.922 -0.950", "H 1.305 1.437 2.164", "H -0.016 -2.927 0.773", "H 1.524 -1.895 2.011", "H 1.692 1.013 3.762", "H 2.173 -0.036 2.622", "H 2.759 -1.987 2.973", "H -0.492 -1.609 1.433"], "intermediate 1": ["O 0.857 1.209 0.801", "Si -0.584 0.333 0.568", "N -0.916 -0.232 -1.092", "Si -0.833 -1.937 -1.483", "N -1.723 0.101 1.849", "Si -1.807 -1.258 2.905", "O 0.228 -1.167 0.931", "Si 1.675 -1.721 1.424", "F -1.388 1.877 0.148", "O -0.534 3.300 -1.988", "O 2.782 1.132 -1.135", "O 0.718 1.145 -2.657", "H 0.726 2.169 0.772", "H -1.735 0.223 -1.504", "H -1.579 -2.823 -0.560", "H 0.570 -2.398 -1.594", "H -1.455 -2.076 -2.829", "H -2.439 0.815 1.970", "H -2.936 -1.004 3.843", "H -2.084 -2.547 2.220", "H -0.586 -1.454 3.731", "H 1.558 -3.181 1.674", "H 2.132 -1.068 2.680", "H 2.727 -1.511 0.393", "H -0.893 2.903 -1.160", "H 0.312 2.070 -2.502", "H 0.019 4.043 -1.701", "H 2.200 1.097 -0.333", "H 3.267 0.291 -1.137", "H 1.621 1.140 -2.168", "H 0.103 0.529 -2.066"], "saddle 2": ["O 1.529 2.222 -0.455", "Si 0.355 1.074 -0.794", "N 0.774 -0.232 -1.888", "Si 2.209 -1.211 -1.809", "N -1.145 1.070 0.064", "Si -2.668 1.646 -0.502", "O 1.156 0.068 0.612", "Si 2.293 0.615 1.710", "F -0.340 2.009 -2.062", "O -2.016 -0.939 2.899", "O -0.120 -1.888 1.252", "O -1.155 -2.270 -1.189", "H 1.479 3.023 -0.994", "H 0.496 -0.027 -2.849", "H 2.055 -2.352 -0.874", "H 3.418 -0.452 -1.400", "H 2.440 -1.757 -3.172", "H -1.169 0.618 0.975", "H -2.717 3.119 -0.704", "H -3.100 1.013 -1.776", "H -3.673 1.300 0.540", "H 2.443 -0.495 2.685", "H 1.819 1.819 2.427", "H 3.596 0.869 1.062", "H -0.589 -1.532 -1.530", "H -1.680 -0.195 3.423", "H -2.756 -0.567 2.393", "H -0.831 -1.563 1.873", "H 0.550 -0.895 0.933", "H -2.065 -1.941 -1.259", "H -0.590 -2.152 0.410"], "intermediate 2": ["O -0.851 -2.295 -1.470", "Si -0.254 -0.763 -1.171", "N 1.408 -0.543 -0.779", "Si 2.640 0.072 -1.823", "N -1.413 0.522 -0.941", "Si -2.683 0.652 0.239", "O -0.579 -1.285 0.708", "Si -1.052 -2.826 1.224", "F 0.000 -0.381 -2.810", "O 1.950 2.068 1.499", "O 0.246 2.865 -0.462", "O 0.496 0.078 2.535", "H -0.892 -2.553 -2.402", "H 1.709 -0.736 0.173", "H 3.882 0.182 -1.013", "H 2.323 1.419 -2.367", "H 2.928 -0.815 -2.981", "H -1.663 0.959 -1.830", "H -2.162 1.044 1.570", "H -3.474 -0.594 0.406", "H -3.598 1.720 -0.239", "H -2.407 -3.139 0.738", "H -1.064 -2.718 2.702", "H -0.067 -3.847 0.815", "H 2.073 2.810 2.110", "H 1.367 2.417 0.775", "H -0.141 -0.689 1.446", "H 0.724 3.000 -1.295", "H -0.293 2.051 -0.614", "H -0.194 0.490 3.078", "H 1.041 0.837 2.177"], "saddle 3": ["O -0.161 -2.668 -0.951", "Si -0.036 -1.039 -1.192", "N 1.441 -0.350 -0.688", "Si 2.674 0.335 -1.693", "N -1.501 -0.125 -1.144", "Si -2.754 -0.010 0.062", "O -0.432 -1.134 1.141", "Si -0.518 -2.601 1.931", "F 0.221 -0.972 -2.828", "O 0.433 0.880 2.552", "O 1.216 2.849 0.881", "O -0.485 2.639 -1.241", "H -0.632 -3.178 -1.626", "H 1.604 -0.258 0.312", "H 3.723 0.872 -0.792", "H 2.163 1.441 -2.545", "H 3.291 -0.669 -2.598", "H -1.865 0.030 -2.087", "H -2.381 0.876 1.188", "H -3.216 -1.314 0.594", "H -3.905 0.618 -0.642", "H 0.731 -3.381 1.769", "H -1.678 -3.371 1.438", "H -0.705 -2.303 3.374", "H 0.734 1.620 1.958", "H 1.220 0.618 3.053", "H -0.108 -0.347 1.687", "H 1.095 3.733 1.258", "H 0.608 2.814 0.098", "H -0.802 1.708 -1.203", "H 0.026 2.688 -2.064"], "the products' complex": ["O 0.257 -0.918 1.593", "Si -0.116 0.658 1.342", "N -0.116 1.136 -0.288", "Si 0.832 2.269 -1.192", "N -1.624 0.959 2.061", "Si -2.907 1.958 1.447", "O 2.282 -1.562 -0.037", "Si 3.724 -0.744 0.002", "F 1.054 1.530 2.054", "O -1.824 -2.555 0.699", "O 0.925 -1.590 -2.291", "O -1.668 -1.104 -1.617", "H -1.103 -2.043 1.130", "H -0.712 0.533 -0.870", "H 1.364 3.299 -0.271", "H -0.023 2.910 -2.223", "H 1.975 1.628 -1.893", "H -1.824 0.481 2.941", "H -3.939 2.052 2.507", "H -3.527 1.389 0.223", "H -2.417 3.317 1.110", "H 3.513 0.679 0.367", "H 4.570 -1.386 1.034", "H 4.386 -0.813 -1.324", "H 0.983 -2.446 -2.742", "H -1.852 -1.666 -0.823", "H -2.609 -2.389 1.244", "H 1.769 -1.583 -0.904", "H 1.041 -1.249 1.077", "H -2.374 -1.296 -2.251", "H -0.039 -1.455 -2.103"], "saddle 4": ["O -0.775 1.925 0.848", "Si -0.092 0.490 0.521", "N 1.574 0.274 0.325", "Si 2.596 -0.758 1.275", "N -1.133 -0.449 -0.655", "Si -2.661 -1.210 -0.020", "O -0.413 -0.403 1.869", "Si -0.755 -0.310 3.477", "F 0.271 1.510 -1.679", "O 1.503 -0.117 -3.272", "O 0.582 -2.265 -1.885", "O -0.458 3.858 -1.046", "H -0.713 2.685 0.217", "H 1.992 0.720 -0.490", "H 2.203 -2.187 1.182", "H 2.571 -0.382 2.711", "H 3.977 -0.603 0.755", "H -0.529 -1.203 -1.090", "H -3.481 -1.514 -1.209", "H -2.265 -2.433 0.697", "H -3.318 -0.222 0.854", "H -2.221 -0.200 3.668", "H -0.262 -1.550 4.119", "H -0.087 0.868 4.080", "H -1.318 0.189 -1.444", "H 2.455 0.042 -3.183", "H 1.064 0.560 -2.683", "H 0.990 -1.567 -2.461", "H 0.135 -2.871 -2.495", "H -0.150 3.021 -1.498", "H -1.284 4.104 -1.488"], "intermediate 3": ["O -1.248 1.308 -1.292", "Si 0.233 0.940 -0.580", "N -0.820 0.357 1.007", "Si 0.082 0.320 2.567", "N 0.957 -0.611 -0.722", "Si 2.146 -1.088 -1.880", "O 0.877 2.106 0.422", "Si 2.098 3.203 0.322", "F 1.104 1.522 -1.948", "O 0.163 -2.910 1.153", "O -2.427 -2.228 0.515", "O -3.039 -0.755 -1.682", "H 0.693 -1.354 -0.069", "H -1.297 -0.543 0.831", "H 1.475 -0.091 2.320", "H -0.594 -0.667 3.441", "H -0.002 1.663 3.171", "H -0.781 -2.770 0.915", "H 2.488 -2.505 -1.583", "H 3.399 -0.293 -1.803", "H 1.665 -1.024 -3.285", "H 1.782 4.273 -0.656", "H 2.249 3.809 1.667", "H 3.374 2.551 -0.062", "H -3.141 -2.154 1.165", "H -1.161 1.714 -2.168", "H -2.732 -1.730 -0.287", "H 0.425 -3.712 0.677", "H -1.587 1.034 1.094", "H -3.936 -0.389 -1.693", "H -2.444 0.022 -1.553"], "saddle 5": ["O 0.874 1.227 0.808", "Si -0.565 0.353 0.579", "N -0.892 -0.197 -1.107", "Si -0.815 -1.919 -1.485", "N -1.722 0.093 1.835", "Si -1.809 -1.277 2.878", "O 0.247 -1.148 0.920", "Si 1.683 -1.712 1.439", "F -1.371 1.889 0.164", "O -0.550 3.329 -1.991", "O 2.803 1.102 -1.146", "O 0.670 1.101 -2.653", "H 0.750 2.186 0.771", "H -1.751 0.227 -1.471", "H -1.573 -2.775 -0.547", "H 0.589 -2.369 -1.589", "H -1.438 -2.059 -2.830", "H -2.444 0.801 1.955", "H -2.947 -1.035 3.809", "H -2.074 -2.559 2.177", "H -0.593 -1.474 3.711", "H 1.546 -3.168 1.697", "H 2.127 -1.053 2.695", "H 2.748 -1.519 0.419", "H -0.892 2.930 -1.159", "H 0.298 2.031 -2.526", "H 0.014 4.066 -1.710", "H 2.226 1.091 -0.343", "H 3.281 0.258 -1.128", "H 1.574 1.098 -2.197", "H 0.006 0.481 -1.975"]}, "run_times": ["search by a learned potential (OrbMol-v2) plus a model of solvation (31 atoms): 863 s on 32 vCPUs (Intel Xeon).", "convergence of saddles, with the descents to their ends, by B3LYP-D4 in C-PCM water, in PySCF, 6 runs (31 atoms): 735 to 2,012 s each on 16 vCPUs (AMD EPYC, Intel Xeon).", "relaxation of the lowest candidates by B3LYP-D4 in C-PCM water, in PySCF, 5 runs (31 atoms): 440 to 547 s each on 16 vCPUs (AMD EPYC).", "vibrations by B3LYP-D4 in C-PCM water, in PySCF, 10 runs (31 atoms): 639 to 1,248 s each on 32 vCPUs (AMD EPYC, Intel Xeon).", "def2-TZVPD single points in PySCF, in four functionals in SMD water, and in ωB97M-V also in C-PCM and a vacuum, 11 runs (31 atoms): 580 to 1,032 s each on 8 vCPUs (AMD EPYC).", "search by a learned potential (OrbMol-v2) plus a model of solvation, 3 runs (11 to 20 atoms): 163 to 269 s each on 16 vCPUs (AMD EPYC).", "relaxation of the lowest candidates by B3LYP-D4 in C-PCM water, in PySCF (20 atoms): 255 s on 8 vCPUs (Intel Xeon).", "vibrations by B3LYP-D4 in C-PCM water, in PySCF, 2 runs (16 to 20 atoms): 175 to 257 s each on 16 vCPUs (AMD EPYC).", "relaxation of the lowest candidates by B3LYP-D4 in C-PCM water, in PySCF, 4 runs (2 to 16 atoms): 12 to 262 s each on 4 vCPUs (AMD EPYC, Intel Xeon).", "vibrations by B3LYP-D4 in C-PCM water, in PySCF, 3 runs (2 to 11 atoms): 7 to 113 s each on 4 vCPUs (AMD EPYC).", "search by a learned potential (OrbMol-v2) plus a model of solvation, 2 runs (2 to 6 atoms): 11 to 18 s each on 4 vCPUs (AMD EPYC).", "ωB97M-V/def2-QZVPPD single point in SMD water, in PySCF, 10 runs (31 atoms): 330 to 700 s each on 16 vCPUs (AMD EPYC, Intel Xeon).", "def2-TZVPD single points in PySCF, in four functionals in SMD water, and in ωB97M-V also in C-PCM and a vacuum, 5 runs (2 to 20 atoms): 11 to 310 s each on 4 vCPUs (AMD EPYC).", "ωB97M-V/def2-QZVPPD single point in SMD water, in PySCF (20 atoms): 203 s on 8 vCPUs (Intel Xeon).", "ωB97M-V/def2-QZVPPD single point in SMD water, in PySCF (11 atoms): 45 s on 4 vCPUs (Intel Xeon)."]}